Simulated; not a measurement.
{"formula": "YAm5N6", "space_group": "C2/m", "property": "orbital make-up of the electronic states", "method": {"name": "r²SCAN, with Löwdin's projections of the states", "program": "our DFT code", "known_error": "In our tests on 61 crystals, our DFT code and VASP agreed within 0.05 eV on a centre and 1 point on a share nine times in ten, but another choice of orbitals often changes a share by 10 to 60% of itself, and typically moves a centre by 0.1 eV, or by 0.3 for an early metal's d and 0.7 for a metal's p."}, "notes": ["Our DFT code projects the states on free atoms' orbitals, made orthogonal by Löwdin's method, and our own script averages over energy, so counts and shares are approximate.", "A shell's centre is the mean energy of the middle 80% of its filled states, over all its element's atoms, and its marks are the means around their 10% and 90% points. Its count includes its share of the bonds, so a formally empty shell has one too.", "What a shell has below the lowest energy that is counted, as in the 2s bands of N, O and F, is left out, so its count can be short.", "Energies are from the Fermi level, and states are counted down to −12 eV. A shell may have gaps between its marks, so its centre is a mean and needn't be a level. Weight in a distant band can pull a mark far out, and the centre too.", "In reality the 5f states of Am are much changed by spin–orbit coupling and by correlation, which are left out, so their figures are only a rough guide.", "Densities of states are of both spins, and are converged to about 5%, except beside narrow peaks and in dips. Those at the Fermi level are averaged over about 0.1 eV, so beside a steep edge they take in its tail.", "The rest of the states lies in shells that aren't named, such as most elements' outer s, or in no orbital, as between the atoms. Most metals' empty p shells aren't projected on, so their neighbours' counts and shares take in part of that weight.", "The d shells of Y and Am are wide enough to take in part of the neighbours' states, so their weight in the filled states and at the Fermi level can be too high.", "The remaining notes are on the crystal's structure and ground state.", "Nearly all the compounds of Am from which the hull is built are copies of like elements' compounds, so a missing competing phase is likelier than usual.", "A partly filled 5f shell has several states in r²SCAN, and a calculation can end in one that is up to 0.1 eV per atom above the lowest, with another gap and another ranking of the magnetic orders. In our tests, r²SCAN's volumes for metals with moments on americium ran from 4 to 15% too large. In our tests against measurement, r²SCAN bound trivalent americium too weakly, by about 0.8 eV for each Am atom, and tetravalent by 0.4. So it can make americium divalent where it really isn't.", "The ground state's moments on americium are the spins alone, without the orbital moments that spin–orbit coupling brings. In trivalent americium, the usual kind, the orbital moment cancels the spin, so americium may really have no moment.", "DFT can miss strong correlation in the 5f bands of americium, so the real states at the Fermi level may be quite different.", "r²SCAN can give a metal moments that are too large, or that the real one lacks, and can choose the wrong order."], "caution": "The crystal's structure or ground state is in some doubt; see the notes after the results.", "structure": {"cell": {"a": 6.103, "b": 10.567, "c": 6.101, "beta": 109.46}, "sites": [["Y", "2a", 0, 0, 0], ["Am", "2d", 0, 0.5, 0.5], ["Am", "4g", 0, 0.3333, 0], ["Am", "4h", 0, 0.1669, 0.5], ["N", "4i", 0.2478, 0, 0.749], ["N", "8j", 0.2487, 0.1663, 0.2483]], "relaxed_in": "r²SCAN", "starting_structure": "a guess, made by putting other elements into another crystal's structure, with its cell estimated from like compounds, by learned potentials and a fit to DFT's volumes"}, "values": {"filled_shells": {"Y 4d": {"electrons_per_atom": 1.4, "centre_eV": -2.56, "lower_mark_eV": -4.1, "upper_mark_eV": -0.8}, "Am 6d": {"electrons_per_atom": 1.4, "centre_eV": -2.68, "lower_mark_eV": -4.2, "upper_mark_eV": -0.7}, "Am 5f": {"electrons_per_atom": 6.3, "centre_eV": -0.74, "lower_mark_eV": -2.0, "upper_mark_eV": -0.2}, "N 2p": {"electrons_per_atom": 3.9, "centre_eV": -2.71, "lower_mark_eV": -4.0, "upper_mark_eV": -1.7}}, "states_at_the_fermi_level_per_eV_per_atom": 0.82, "mean_states_per_eV_per_atom_in_ranges_from_the_fermi_level": {"−1.5 to 0 eV": 1.7, "−0.3 to 0 eV": 1.48, "0 to 0.3 eV": 0.58, "0 to 1.5 eV": 0.36}, "shares_at_the_fermi_level_percent": {"Am 5f": 79, "N 2p": 9, "Am 6d": 9, "Y 4d": 2, "the rest": 2}, "states_at_the_fermi_level_per_eV_per_atom_of_its_element": {"Y 4d": 0.18, "Am 6d": 0.18, "Am 5f": 1.55, "N 2p": 0.15}}, "ground_state": {"method": "r²SCAN", "program": "our DFT code", "energy_above_hull_meV_per_atom": 12, "magnetic_order": "ferromagnetic"}, "notes_on_the_results": {"notes": ["Within 1.5 eV of the Fermi level the density of states, per eV and atom and averaged over about 0.1 eV, is highest (3.38) at −0.95 eV. It stays above half of that from −1.08 to −0.23 eV. Within 1.5 eV of the Fermi level it is lowest (0.18) at −1.35 eV.", "The remaining notes are on the crystal's structure and ground state.", "Spin–orbit coupling takes the ground state's density of states at the Fermi level from 0.82 to 1.10 per eV per atom. So large a change may come from a sharp peak, and is then unreliable."]}, "run_times": {"this_property": ["Our DFT code, r²SCAN single point with density of states (12 atoms, 294 k-points, 2,028-point k-mesh for the density of states, spin-polarised): 3.4 min on 16 vCPUs (Intel Xeon)."]}}